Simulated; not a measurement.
{"formula": "Na2Zr4(AsO4)3(PO4)3", "space_group": "R32", "property": "orbital make-up of the electronic states", "method": {"name": "r²SCAN, with Löwdin's projections of the states", "program": "our DFT code", "known_error": "In our tests on 61 crystals, our DFT code and VASP agreed within 0.05 eV on a centre and 1 point on a share nine times in ten, but another choice of orbitals often changes a share by 10 to 60% of itself, and typically moves a centre by 0.1 eV, or by 0.3 for an early metal's d and 0.7 for a metal's p."}, "notes": ["Our DFT code projects the states on free atoms' orbitals, made orthogonal by Löwdin's method, and our own script averages over energy, so counts and shares are approximate.", "A shell's centre is the mean energy of the middle 80% of its filled states, over all its element's atoms, and its marks are the means around their 10% and 90% points. Its count includes its share of the bonds, so a formally empty shell has one too.", "What a shell has below the lowest energy that is counted, as in the 2s bands of N, O and F, is left out, so its count can be short.", "Energies are from the valence-band top, and states are counted down to −12 eV, or −17 for As 4s. A shell may have gaps between its marks, so its centre is a mean and needn't be a level. Weight in a distant band can pull a mark far out, and the centre too.", "The shares of the highest filled and the lowest empty state are means over any states that are degenerate with them. Those within 0.3 eV can differ, since a flatter band nearby can outweigh that state.", "The rest of the states lies in shells that aren't named, such as most elements' outer s, or in no orbital, as between the atoms. Most metals' empty p shells aren't projected on, so their neighbours' counts and shares take in part of that weight.", "The remaining notes are on the crystal's structure and ground state.", "The gap in r²SCAN is typically 20 to 30% too narrow, by our tests."], "structure": {"cell": {"a": 9.029, "c": 22.907}, "sites": [["Na", "6c", 0, 0, 0.2534], ["Zr", "6c", 0, 0, 0.1104], ["Zr", "6c", 0, 0, 0.3977], ["As", "9d", 0.2889, 0, 0], ["P", "9e", 0.7079, 0, 0.5], ["O", "18f", 0.0043, 0.8091, 0.4455], ["O", "18f", 0.0205, 0.1963, 0.9397], ["O", "18f", 0.0235, 0.1833, 0.6635], ["O", "18f", 0.0236, 0.8276, 0.167]], "relaxed_in": "r²SCAN", "starting_structure": "a calculated one from the Materials Project"}, "values": {"filled_shells": {"Zr 4d": {"electrons_per_atom": 1.7, "centre_eV": -3.67, "lower_mark_eV": -7.0, "upper_mark_eV": -1.3}, "As 4s": {"electrons_per_atom": 0.5, "centre_eV": -8.46, "lower_mark_eV": -8.6, "upper_mark_eV": -7.8}, "As 4p": {"electrons_per_atom": 1.1, "centre_eV": -4.74, "lower_mark_eV": -5.7, "upper_mark_eV": -2.6}, "P 3p": {"electrons_per_atom": 1.0, "centre_eV": -5.0, "lower_mark_eV": -5.8, "upper_mark_eV": -2.4}, "O 2p": {"electrons_per_atom": 5.0, "centre_eV": -2.48, "lower_mark_eV": -5.9, "upper_mark_eV": -0.5}}, "shares_within_0.3_eV_of_the_valence_band_top_percent": {"O 2p": 99, "the rest": 1}, "shares_within_0.3_eV_of_the_conduction_band_bottom_percent": {"Zr 4d": 67, "O 2p": 11, "As 4s": 9, "As 4p": 2, "P 3p": 1, "the rest": 9}, "shares_of_the_highest_filled_state_percent": {"O 2p": 99, "the rest": 1}, "shares_of_the_lowest_empty_state_percent": {"Zr 4d": 60, "O 2p": 13, "As 4s": 12, "As 4p": 1, "P 3p": 1, "the rest": 14}}, "ground_state": {"method": "r²SCAN", "program": "our DFT code", "energy_above_hull_meV_per_atom": 5, "magnetic_order": "none"}, "run_times": {"this_property": ["Our DFT code, r²SCAN single point with density of states (36 atoms, 4×4×4 k-mesh, 8×8×8 k-mesh for the density of states): 2.5 min on 16 vCPUs (Intel Xeon)."]}}